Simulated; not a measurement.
{"material": "amorphous Sn₆₂Zn₂₄Hf₁₄ oxide", "nominal_atomic_percent": {"Hf": 5.07, "O": 63.77, "Sn": 22.46, "Zn": 8.7}, "how_its_cells_were_made": "The learned potential PET-MAD-S 1.6 cooled 6 melts of about 100 atoms (starting temperature 3100 to 3600 K) at 68 to 80 K/ps, with its pressure corrected to DFT's, to 45% of their starting temperature, and then to 300 K in a few ps. VASP, in r²SCAN+rVV10 without spin, then relaxed each glass's atoms and volume at 0 K. Springs kept the hot anions from pairing. So fast a quench leaves more disorder than a real glass has, and the composition may really crystallise or unmix.", "cell": "Number 6 of 6. One cell's values scatter about the glass's.", "atoms_in_the_cell": {"Hf": 5, "O": 62, "Sn": 22, "Zn": 8}, "structure": {"method": "A learned potential's quench, last relaxed in r²SCAN+rVV10 by our DFT code.", "cubic_cell_side_angstrom": 10.724, "positions_angstrom": {"Hf": [[3.03, 10.22, 7.44], [9.56, 2.65, 3.63], [8.81, 2.29, 7.44], [6.89, 2.1, 10.69], [10.37, 2.03, 10.71]], "O": [[7.34, 9.58, 2.84], [3.84, 9.58, 5.7], [9.77, 2.76, 5.64], [1.68, 3.29, 6.57], [4.09, 1.55, 7.0], [0.25, 1.23, 3.6], [3.94, 5.0, 2.98], [7.34, 8.69, 7.98], [4.45, 7.18, 5.07], [6.17, 4.14, 0.84], [8.09, 1.33, 3.94], [10.16, 1.27, 8.71], [8.59, 4.52, 2.99], [5.16, 7.16, 7.59], [1.38, 1.33, 0.67], [9.06, 0.23, 6.47], [7.65, 0.75, 8.68], [5.33, 3.77, 8.64], [1.39, 6.06, 6.77], [7.21, 7.34, 0.94], [3.08, 5.01, 8.89], [1.34, 0.19, 6.7], [1.48, 5.26, 1.25], [6.34, 0.03, 5.7], [3.87, 6.49, 0.38], [2.44, 2.26, 8.93], [0.2, 9.24, 9.08], [6.39, 6.37, 3.17], [10.37, 9.7, 1.53], [9.88, 9.34, 4.46], [1.79, 8.14, 0.81], [5.05, 9.89, 7.94], [10.16, 7.12, 1.94], [0.08, 6.56, 9.51], [1.76, 7.19, 3.63], [5.49, 9.14, 10.71], [3.19, 2.13, 3.36], [9.75, 8.26, 7.03], [9.81, 6.08, 5.18], [4.37, 4.79, 6.35], [10.22, 3.04, 1.69], [2.96, 10.24, 9.57], [8.19, 3.24, 9.41], [3.69, 3.24, 0.55], [6.91, 2.5, 6.77], [9.03, 5.31, 0.51], [8.1, 6.11, 8.13], [8.57, 1.14, 0.54], [6.15, 6.02, 9.64], [7.3, 8.28, 5.34], [5.97, 1.75, 1.66], [4.08, 8.22, 2.33], [0.17, 3.76, 9.9], [8.62, 9.0, 10.24], [1.83, 9.85, 3.55], [6.92, 5.52, 5.87], [2.53, 8.25, 7.66], [5.78, 3.49, 4.01], [9.8, 4.17, 7.52], [5.28, 1.38, 9.69], [0.42, 4.2, 3.86], [3.53, 0.14, 1.37]], "Sn": [[4.63, 3.05, 2.4], [5.89, 0.95, 7.69], [5.29, 5.41, 4.53], [0.27, 4.58, 5.85], [3.58, 9.03, 0.43], [4.61, 4.85, 10.3], [8.44, 6.9, 6.24], [7.39, 5.51, 1.69], [8.01, 10.13, 4.66], [6.11, 5.37, 7.69], [1.95, 0.86, 2.58], [9.33, 4.95, 9.31], [10.54, 8.24, 0.12], [2.86, 6.47, 2.1], [9.03, 9.9, 8.29], [3.44, 3.41, 7.54], [3.34, 1.34, 10.44], [10.44, 5.06, 2.14], [6.77, 7.96, 9.79], [0.7, 7.61, 7.84], [5.57, 8.72, 6.36], [0.34, 8.55, 3.09]], "Zn": [[3.29, 8.61, 4.15], [0.99, 1.83, 7.68], [6.5, 1.99, 4.91], [8.4, 10.13, 1.38], [1.61, 4.99, 10.07], [6.09, 8.2, 2.35], [3.34, 6.6, 6.75], [0.16, 0.15, 5.26]]}}, "density": {"method": "The volume that VASP's r²SCAN+rVV10 gave after the learned potential's quench.", "known_error": "It was 4% from the measured density (root mean square) in 45 oxide glasses and dense films.", "g_per_cm3": 6.76}, "thermal_conductivity": {"method": "Calculated by the harmonic theory of Allen and Feldman, in r²SCAN+rVV10 without spin, by our plane-wave PAW DFT code. That relaxed the cell's atoms again at its volume, to 0.003 eV/Å, and found its force constants by perturbation theory, at 500 eV and Γ. They were interpolated to 4×4×4 wavevectors, with the long-ranged forces of the Born charges. A mode's diffusivity sums its couplings to the others by the heat flux, and we gave that sum's delta function a Gaussian's standard deviation of 1.1 meV, which is four spacings of the lower half of the modes. The modes have Bose–Einstein statistics, and the structure is frozen at every temperature. Anharmonicity, the long free paths of sound waves, any electrons' heat and a film's interfaces are left out.", "known_error": "It usually reads low, and it failed its check on films. For about 55 bulk oxide glasses at room temperature, it gave a median 0.8 of the measured value, and 0.65 to 1.1 for eight in ten. About a quarter of those were measured as diffusivities, which we multiplied by our own heat capacities. For 19 oxide and nitride films the median was 0.8 too, but that range was 0.5 to 1.6, and it predicted the changes between one laboratory's films no better than assuming none. In–Zn and In–Ga–Zn oxides read 0.45 to 0.75, and no oxide of Hf or Zr could be checked. Other temperatures are nearly unchecked, and the cold values can be much lower still, as Si₃N₄'s was at 100 K.", "at_300_k_w_per_m_k": 0.736, "along_x_y_and_z_at_300_k_w_per_m_k": [0.788, 0.698, 0.722], "by_temperature_w_per_m_k": {"100 K": 0.396, "150 K": 0.527, "200 K": 0.622, "250 K": 0.688, "300 K": 0.736, "400 K": 0.795, "500 K": 0.827, "600 K": 0.846}}, "dielectric_response": {"method": "Perturbation theory in r²SCAN+rVV10 by our DFT code, on a shifted 2×2×2 mesh, with the ions' part from the harmonic modes at Γ. One soft mode can dominate that part in a cell.", "known_error": "These weren't themselves checked against measurements. In 356 oxide cells both constants were a median 2% above those of a method in VASP, whose static constant erred by about 25% against measured oxides. That one was 1.6 to 1.8 times too high for five of nine films with much La or Zr, and only 0.4 to 0.6 of the four highest measured constants, those of Nb₂O₅, SrTa₂O₆, LaLuO₃ and a bismuth borate.", "electronic_dielectric_constant": 4.15, "static_dielectric_constant": 14.2, "mean_born_charges_e": {"Hf": 4.86, "O": -2.11, "Sn": 4.04, "Zn": 2.22}}, "run_times": ["r²SCAN+rVV10 relaxation, perturbation theory with a field and Allen–Feldman sums in our DFT code (97 atoms): 679 s on 16 vCPUs (AMD EPYC)."]}